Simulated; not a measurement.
{"formula": "Sr4CuFe3O12", "space_group": "Im-3m", "property": "electric field gradients and quadrupole couplings", "method": {"name": "r²SCAN+U (U = 3 eV on Cu and 2.5 eV on Fe)", "program": "dft", "known_error": "In our tests on 74 crystals, none a known magnet or with a U, 83 quadrupole couplings lay typically 10% from the measured ones, but small ones can be far off, and in four salts with nearly degenerate d orbitals Fe's Mössbauer splittings were mostly 1.6 to 3 times too large."}, "notes": ["The gradients are for atoms at rest. Vzz is the tensor's principal value of largest size. A coupling is the size of eQVzz/h, for the isotope's tabulated quadrupole moment Q (Stone, IAEA, INDC(NDS)-0833, 2021). A site's number counts its element's sites in the structure's order.", "The gradients are those of the magnetic state, whose order, uneven filling of the orbitals or slight distortion can give a site a gradient or an asymmetry that the structure's symmetry forbids. Where it makes a site's atoms differ, the largest is given. An NQR line leaves out the hyperfine field of that order, which would split it.", "The remaining notes are on the crystal's structure and ground state.", "r²SCAN+U can choose the wrong magnetic order, or give one to a crystal that really has none."], "caution": "Some of these results are doubtful; see the notes after them.", "structure": {"cell": {"a": 7.696}, "sites": [["Sr", "8c", 0.25, 0.25, 0.25], ["Cu", "2a", 0, 0, 0], ["Fe", "6b", 0, 0.5, 0.5], ["O", "12d", 0.25, 0, 0.5], ["O", "12e", 0.2587, 0, 0]], "relaxed_in": "r²SCAN+U (U = 3 eV on Cu and 2.5 eV on Fe)", "starting_structure": "a calculated one from the Alexandria database"}, "values": {"sites": {"Sr": {"Vzz_1e21_V_per_m2": -0.39, "asymmetry": 0.0, "isotope": "87Sr", "quadrupole_coupling_size_MHz": 2.9, "highest_NQR_line_MHz": 0.483}, "Cu": {"Vzz_1e21_V_per_m2": 0.0}, "Fe": {"Vzz_1e21_V_per_m2": -4.78, "asymmetry": 0.0}, "O1": {"Vzz_1e21_V_per_m2": 14.2, "asymmetry": 0.0, "Vzz_axis": "along ⟨100⟩ (towards a neighbouring Fe)", "isotope": "17O", "quadrupole_coupling_size_MHz": 8.82, "highest_NQR_line_MHz": 2.65}, "O2": {"Vzz_1e21_V_per_m2": 12.7, "asymmetry": 0.0, "Vzz_axis": "along ⟨100⟩ (along its bonds to Cu and Fe)", "isotope": "17O", "quadrupole_coupling_size_MHz": 7.83, "highest_NQR_line_MHz": 2.35}}}, "ground_state": {"method": "r²SCAN+U", "program": "dft", "energy_above_hull_meV_per_atom": 41, "magnetic_order": "ferrimagnetic"}, "notes_on_the_results": {"notes": ["By Löwdin's projections, O1's p orbital along the axis of Vzz holds 1.45 electrons, and the two across it 1.75 each on average; O2's p orbital along the axis of Vzz holds 1.47 electrons, and the two across it 1.74 each on average. These counts move charge from anions to cations, so they compare only between sites with like neighbours, and to about 0.03 electron. In our tests such counts followed large changes of a gradient, but not always those of about 10%.", "At Sr and Fe, a coarser mesh of k-points may change the gradient by up to a quarter, or by 0.04 × 10²¹ V/m² where it is small.", "The remaining notes are on the crystal's structure and ground state.", "The electrons with a U may settle in several states, and this is the lowest that a search found in this cell.", "The crystal comes out as a metal with its U, which suits insulators: a U favours moments, and an order of charges or orbitals that would open a gap can be missed."]}, "run_times": {"this_property": ["r²SCAN+U single point with electric field gradients, 2 runs (20 atoms, spin-polarised): 24 s (8×8×8 k-mesh) and 33 s (10×10×10 k-mesh) on 16 vCPUs (AMD EPYC).", "r²SCAN+U single point (20 atoms, 8×8×8 k-mesh, spin-polarised): 27 s on 16 vCPUs (AMD EPYC).", "Together these used 22 vCPU-minutes."]}}